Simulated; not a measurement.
{"formula": "Y4CoPd", "space_group": "C2/c", "property": "orbital make-up of the electronic states", "method": {"name": "r²SCAN, with Löwdin's projections of the states", "program": "our DFT code", "known_error": "In our tests on 61 crystals, our DFT code and VASP agreed within 0.05 eV on a centre and 1 point on a share nine times in ten, but another choice of orbitals often changes a share by 10 to 60% of itself, and typically moves a centre by 0.1 eV, or by 0.3 for an early metal's d and 0.7 for a metal's p."}, "notes": ["Our DFT code projects the states on free atoms' orbitals, made orthogonal by Löwdin's method, and our own script averages over energy, so counts and shares are approximate.", "A shell's centre is the mean energy of the middle 80% of its filled states, over all its element's atoms, and its marks are the means around their 10% and 90% points. Its count includes its share of the bonds, so a formally empty shell has one too.", "Energies are from the Fermi level, and states are counted down to −12 eV, or −17 for Y 4d. A shell may have gaps between its marks, so its centre is a mean and needn't be a level. Weight in a distant band can pull a mark far out, and the centre too.", "Densities of states are of both spins, and are converged to about 5%, except beside narrow peaks and in dips. Those at the Fermi level are averaged over about 0.1 eV, so beside a steep edge they take in its tail.", "The rest of the states lies in shells that aren't named, such as most elements' outer s, or in no orbital, as between the atoms. Most metals' empty p shells aren't projected on, so their neighbours' counts and shares take in part of that weight.", "The d shell of Y is wide enough to take in part of the neighbours' states, so its weight in the filled states and at the Fermi level can be too high.", "The remaining notes are on the crystal's structure and ground state.", "r²SCAN puts the magnetic metals Cr, Fe and Co too low in energy beside many of their compounds, so one that has been made can seem unstable, most of all where that element is among its competing phases.", "r²SCAN can give a metal moments that are too large, or that the real one lacks, and can choose the wrong order."], "structure": {"cell": {"a": 8.926, "b": 13.088, "c": 6.296, "beta": 123.49}, "sites": [["Y", "8f", 0.1237, 0.1745, 0.0982], ["Y", "8f", 0.2052, 0.4362, 0.2749], ["Co", "4e", 0, 0.9995, 0.25], ["Pd", "4e", 0, 0.6343, 0.25]], "relaxed_in": "r²SCAN", "starting_structure": "a calculated one from the Alexandria database"}, "values": {"filled_shells": {"Y 4d": {"electrons_per_atom": 2.0, "centre_eV": -1.63, "lower_mark_eV": -3.6, "upper_mark_eV": -0.3}, "Co 3d": {"electrons_per_atom": 7.9, "centre_eV": -1.94, "lower_mark_eV": -2.7, "upper_mark_eV": -1.0}, "Pd 4d": {"electrons_per_atom": 9.3, "centre_eV": -3.56, "lower_mark_eV": -3.8, "upper_mark_eV": -3.0}}, "states_at_the_fermi_level_per_eV_per_atom": 0.67, "mean_states_per_eV_per_atom_in_ranges_from_the_fermi_level": {"−1.5 to 0 eV": 0.94, "−0.3 to 0 eV": 0.76, "0 to 0.3 eV": 0.84, "0 to 1.5 eV": 1.19}, "shares_at_the_fermi_level_percent": {"Y 4d": 72, "Co 3d": 7, "Pd 4d": 3, "the rest": 18}, "states_at_the_fermi_level_per_eV_per_atom_of_its_element": {"Y 4d": 0.72, "Co 3d": 0.3, "Pd 4d": 0.12}}, "ground_state": {"method": "r²SCAN", "program": "our DFT code", "energy_above_hull_meV_per_atom": 57, "magnetic_order": "antiferromagnetic"}, "notes_on_the_results": {"notes": ["Within 1.5 eV of the Fermi level the density of states, per eV and atom and averaged over about 0.1 eV, is highest (1.55) at −1.35 eV. It stays above half of that from −2.73 to −0.88 eV, which reaches beyond those 1.5 eV. Within 1.5 eV of the Fermi level it is lowest (0.65) at −0.80 eV."]}, "run_times": {"this_property": ["Our DFT code, r²SCAN single point with density of states (24 atoms, 90 k-points, 495-point k-mesh for the density of states, spin-polarised): 4.9 min on 16 vCPUs (Intel Xeon)."]}}